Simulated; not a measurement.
{"series": "Ions by the loss of I from SiCl₄₋ₙIₙ, in the gas", "what_changes": "the number of Cl ligands that I replaces, n", "about": "These values are gathered from the members' own records, and the series may have further members that aren't given here. A pair of members is compared in the methods that have both. The methods disagree on it if two put it in opposite orders, each by more than any stated margin, and it's otherwise too close to tell if one is within that margin. Signs are counted likewise. A percentage is null where the mean size is within the margin. Agreement between methods doesn't show that they're right.", "quantities": [{"quantity": "the threshold at 0 K of dissociative attachment, with the electron on what is lost, in eV", "methods_and_checks": ["A threshold is the least energy that an electron has to bring for the parts at rest, with no barrier or resonance calculated, and a negative one means that the step gives out energy. Single points in PySCF, in a triple-zeta basis with diffuse functions (quadruple zeta for CCSD(T)), on ωB97X-D3(BJ) structures, with a shared spin–orbit shift and, unless the value is vertical, zero-point energy. A member may never have been made. Each ion has the lowest form that any start reached. Other isomers weren't searched for, and may lie lower. Thresholds of attachment aren't checked against measurements."], "members": [{"member": "e⁻ + SiCl3I → SiCl3 + I⁻", "ωB97M-V": 0.15, "PBE0-D3(BJ)": 0.08, "r²SCAN-D4": -0.04, "B2GP-PLYP-D3(BJ)": 0.16, "CCSD(T)": 0.12}, {"member": "e⁻ + SiCl2I2 → SiCl2I + I⁻", "ωB97M-V": 0.04, "PBE0-D3(BJ)": -0.02, "r²SCAN-D4": -0.15, "B2GP-PLYP-D3(BJ)": 0.06, "CCSD(T)": 0.01}, {"member": "e⁻ + SiClI3 → SiClI2 + I⁻", "ωB97M-V": -0.06, "PBE0-D3(BJ)": -0.11, "r²SCAN-D4": -0.25, "B2GP-PLYP-D3(BJ)": -0.03, "CCSD(T)": -0.1}, {"member": "e⁻ + SiI4 → SiI3 + I⁻", "ωB97M-V": -0.15, "PBE0-D3(BJ)": -0.19, "r²SCAN-D4": -0.35, "B2GP-PLYP-D3(BJ)": -0.12, "CCSD(T)": -0.21}], "agreement": {"margin": 0.05, "all methods": {"on_each_member's_sign": {"agree": 1, "disagree": 1, "too_close_to_tell": 2}, "on_each_pair's_order": {"agree": 6, "disagree": 0}}, "PBE0-D3(BJ) against ωB97M-V": {"on_each_member's_sign": {"agree": 3, "disagree": 0, "too_close_to_tell": 1}, "on_each_pair's_order": {"agree": 6, "disagree": 0}, "mean_difference": -0.055, "mean_absolute_difference_as_percent_of_the_mean_size": 55.0, "mean_absolute_difference_in_changes_between_members_as_percent_of_their_mean_size": 10.0}, "r²SCAN-D4 against ωB97M-V": {"on_each_member's_sign": {"agree": 2, "disagree": 0, "too_close_to_tell": 2}, "on_each_pair's_order": {"agree": 6, "disagree": 0}, "mean_difference": -0.193, "mean_absolute_difference_as_percent_of_the_mean_size": 192.5, "mean_absolute_difference_in_changes_between_members_as_percent_of_their_mean_size": 3.0}, "B2GP-PLYP-D3(BJ) against ωB97M-V": {"on_each_member's_sign": {"agree": 2, "disagree": 0, "too_close_to_tell": 2}, "on_each_pair's_order": {"agree": 6, "disagree": 0}, "mean_difference": 0.0225, "mean_absolute_difference_as_percent_of_the_mean_size": 22.5, "mean_absolute_difference_in_changes_between_members_as_percent_of_their_mean_size": 7.0}, "CCSD(T) against ωB97M-V": {"on_each_member's_sign": {"agree": 3, "disagree": 0, "too_close_to_tell": 1}, "on_each_pair's_order": {"agree": 6, "disagree": 0}, "mean_difference": -0.04, "mean_absolute_difference_as_percent_of_the_mean_size": 40.0, "mean_absolute_difference_in_changes_between_members_as_percent_of_their_mean_size": 10.0}}}, {"quantity": "the threshold at 0 K of dissociative ionisation, in eV", "methods_and_checks": ["A threshold is the least energy that an electron has to bring for the parts at rest, with no barrier or resonance calculated, and a negative one means that the step gives out energy. Single points in PySCF, in a triple-zeta basis with diffuse functions (quadruple zeta for CCSD(T)), on ωB97X-D3(BJ) structures, with a shared spin–orbit shift and, unless the value is vertical, zero-point energy. A member may never have been made. Each ion has the lowest form that any start reached. Other isomers weren't searched for, and may lie lower. The check that follows covers only the members that are marked as within it. On 16 measured thresholds of dissociative ionisation (of halomethanes, three hydrides and three carbonyls), ωB97M-V is off by a mean of 0.25 eV (2.1%), which passes the limit of 3% that was set beforehand, as do its trends."], "members": [{"member": "e⁻ + SiCl3I → SiCl3⁺ + I + 2 e⁻", "ωB97M-V": 10.83, "PBE0-D3(BJ)": 11.0, "r²SCAN-D4": 10.94, "B2GP-PLYP-D3(BJ)": 10.91, "CCSD(T)": 10.89}, {"member": "e⁻ + SiCl2I2 → SiCl2I⁺ + I + 2 e⁻", "ωB97M-V": 10.5, "PBE0-D3(BJ)": 10.64, "r²SCAN-D4": 10.56, "B2GP-PLYP-D3(BJ)": 10.54, "CCSD(T)": 10.52}, {"member": "e⁻ + SiClI3 → SiClI2⁺ + I + 2 e⁻", "ωB97M-V": 10.23, "PBE0-D3(BJ)": 10.33, "r²SCAN-D4": 10.24, "B2GP-PLYP-D3(BJ)": 10.23, "CCSD(T)": 10.2}, {"member": "e⁻ + SiI4 → SiI3⁺ + I + 2 e⁻", "ωB97M-V": 10.0, "PBE0-D3(BJ)": 10.07, "r²SCAN-D4": 9.96, "B2GP-PLYP-D3(BJ)": 9.96, "CCSD(T)": 9.93}], "agreement": {"margin": 0.05, "all methods": {"on_each_member's_sign": {"agree": 4, "disagree": 0}, "on_each_pair's_order": {"agree": 6, "disagree": 0}}, "PBE0-D3(BJ) against ωB97M-V": {"on_each_member's_sign": {"agree": 4, "disagree": 0}, "on_each_pair's_order": {"agree": 6, "disagree": 0}, "mean_difference": 0.12, "mean_absolute_difference_as_percent_of_the_mean_size": 1.2, "mean_absolute_difference_in_changes_between_members_as_percent_of_their_mean_size": 12.3}, "r²SCAN-D4 against ωB97M-V": {"on_each_member's_sign": {"agree": 4, "disagree": 0}, "on_each_pair's_order": {"agree": 6, "disagree": 0}, "mean_difference": 0.035, "mean_absolute_difference_as_percent_of_the_mean_size": 0.5, "mean_absolute_difference_in_changes_between_members_as_percent_of_their_mean_size": 18.1}, "B2GP-PLYP-D3(BJ) against ωB97M-V": {"on_each_member's_sign": {"agree": 4, "disagree": 0}, "on_each_pair's_order": {"agree": 6, "disagree": 0}, "mean_difference": 0.02, "mean_absolute_difference_as_percent_of_the_mean_size": 0.4, "mean_absolute_difference_in_changes_between_members_as_percent_of_their_mean_size": 14.5}, "CCSD(T) against ωB97M-V": {"on_each_member's_sign": {"agree": 4, "disagree": 0}, "on_each_pair's_order": {"agree": 6, "disagree": 0}, "mean_difference": -0.005, "mean_absolute_difference_as_percent_of_the_mean_size": 0.4, "mean_absolute_difference_in_changes_between_members_as_percent_of_their_mean_size": 15.9}}}, {"quantity": "the threshold at 0 K of dissociative attachment, with the electron on what remains, in eV", "methods_and_checks": ["A threshold is the least energy that an electron has to bring for the parts at rest, with no barrier or resonance calculated, and a negative one means that the step gives out energy. Single points in PySCF, in a triple-zeta basis with diffuse functions (quadruple zeta for CCSD(T)), on ωB97X-D3(BJ) structures, with a shared spin–orbit shift and, unless the value is vertical, zero-point energy. A member may never have been made. Each ion has the lowest form that any start reached. Other isomers weren't searched for, and may lie lower. Thresholds of attachment aren't checked against measurements."], "members": [{"member": "e⁻ + SiCl3I → SiCl3⁻ + I", "ωB97M-V": 0.05, "PBE0-D3(BJ)": 0.26, "r²SCAN-D4": 0.27, "B2GP-PLYP-D3(BJ)": 0.23, "CCSD(T)": 0.15}, {"member": "e⁻ + SiCl2I2 → SiCl2I⁻ + I", "ωB97M-V": -0.2, "PBE0-D3(BJ)": 0.02, "r²SCAN-D4": 0.01, "B2GP-PLYP-D3(BJ)": -0.01, "CCSD(T)": -0.11}, {"member": "e⁻ + SiClI3 → SiClI2⁻ + I", "ωB97M-V": -0.4, "PBE0-D3(BJ)": -0.18, "r²SCAN-D4": -0.21, "B2GP-PLYP-D3(BJ)": -0.2, "CCSD(T)": -0.33}, {"member": "e⁻ + SiI4 → SiI3⁻ + I", "ωB97M-V": -0.57, "PBE0-D3(BJ)": -0.35, "r²SCAN-D4": -0.39, "B2GP-PLYP-D3(BJ)": -0.37, "CCSD(T)": -0.52}], "agreement": {"margin": 0.05, "all methods": {"on_each_member's_sign": {"agree": 2, "disagree": 0, "too_close_to_tell": 2}, "on_each_pair's_order": {"agree": 6, "disagree": 0}}, "PBE0-D3(BJ) against ωB97M-V": {"on_each_member's_sign": {"agree": 2, "disagree": 0, "too_close_to_tell": 2}, "on_each_pair's_order": {"agree": 6, "disagree": 0}, "mean_difference": 0.217, "mean_absolute_difference_as_percent_of_the_mean_size": 71.3, "mean_absolute_difference_in_changes_between_members_as_percent_of_their_mean_size": 1.5}, "r²SCAN-D4 against ωB97M-V": {"on_each_member's_sign": {"agree": 2, "disagree": 0, "too_close_to_tell": 2}, "on_each_pair's_order": {"agree": 6, "disagree": 0}, "mean_difference": 0.2, "mean_absolute_difference_as_percent_of_the_mean_size": 65.6, "mean_absolute_difference_in_changes_between_members_as_percent_of_their_mean_size": 6.8}, "B2GP-PLYP-D3(BJ) against ωB97M-V": {"on_each_member's_sign": {"agree": 2, "disagree": 0, "too_close_to_tell": 2}, "on_each_pair's_order": {"agree": 6, "disagree": 0}, "mean_difference": 0.193, "mean_absolute_difference_as_percent_of_the_mean_size": 63.1, "mean_absolute_difference_in_changes_between_members_as_percent_of_their_mean_size": 3.4}, "CCSD(T) against ωB97M-V": {"on_each_member's_sign": {"agree": 3, "disagree": 0, "too_close_to_tell": 1}, "on_each_pair's_order": {"agree": 6, "disagree": 0}, "mean_difference": 0.0775, "mean_absolute_difference_as_percent_of_the_mean_size": 25.4, "mean_absolute_difference_in_changes_between_members_as_percent_of_their_mean_size": 8.3}}}]}